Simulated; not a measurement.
{"formula": "In4Sb3P", "space_group": "Pmm2", "property": "optical response and colour of a metal", "method": {"name": "r²SCAN+rVV10", "program": "dft", "known_error": "In our tests on 21 metals, its reflectance near 633 nm missed the measured one by 4 percentage points in the median, but by 19 to 28 in copper, TiN and AuAl₂, and in an earlier test by 38 in VN."}, "notes": ["The spectrum is that of independent particles, without local fields or spin–orbit coupling. The free electrons' damping isn't calculated, but taken as 0.1 eV. The transitions between bands are smeared by 0.1 eV, and their lifetimes, which would smooth peaks and dips, are left out.", "A reflectance is a flat surface's at normal incidence, and the colour is that of its mirror reflection in daylight. They and ε are means over polarisations. The film is free-standing and has that mean ε, and the sunlight is AM1.5G. The sphere is far smaller than the wavelength, and a value for a range is a mean over photon energy. The dip is the lowest clear local minimum from 390 to 750 nm, and its place is only rough."], "caution": "Some of these results are doubtful; see the notes after them.", "structure": {"cell": {"a": 4.493, "b": 9.01, "c": 6.352}, "sites": [["In", "1a", 0, 0, 0], ["In", "1b", 0, 0.5, 0.047], ["In", "2h", 0.5, 0.2686, 0.4993], ["Sb", "1c", 0.5, 0, 0.264], ["Sb", "2g", 0, 0.261, 0.7627], ["P", "1d", 0.5, 0.5, 0.2613]], "relaxed_in": "r²SCAN+rVV10", "starting_structure": "a calculated one, made by putting other elements into a structure from the Materials Project or the Crystallography Open Database and relaxing it with the learned potential PET-OMat"}, "values": {"unscreened_plasma_energy_of_free_electrons_eV": null, "polarisation_of_plasmon_and_onset": "none, as they are those of the mean ε", "lowest_plasmon_eV": null, "interband_onset_eV": null, "reflectance_percent": {"450 nm": 38, "550 nm": 40, "633 nm": 42, "650 nm": 42}, "permittivity_at_633_nm": {"ε1": 16, "ε2": 12}, "dip_in_reflectance": {"wavelength_nm": 440, "reflectance_percent": 38}, "interband_ε2": {"0.5 eV": 2.1, "0.75 eV": 2.3, "1 eV": 2.5, "1.25 eV": 2.6, "1.5 eV": 3.9, "2 eV": 12, "3 eV": 11, "5 eV": 10}, "colour_CIELAB": {"L*": 70, "a*": 1, "b*": 2, "C*": 2}, "sunlight_absorbed_by_an_opaque_piece_percent": 61, "daylight_through_a_10_nm_film_percent": 33, "width_of_hyperbolic_range_eV": 0.0, "absorption_of_a_small_sphere_in_water_um2_per_um3": {"400 to 700 nm": 7.9, "700 to 1350 nm": 1.3}, "mean_interband_ε2_from_800_to_2500_nm": 2.6}, "ground_state": {"method": "r²SCAN+rVV10", "program": "dft", "energy_above_hull_meV_per_atom": 25, "magnetic_order": "none"}, "notes_on_the_results": {"notes": ["In this method it is a semimetal, whose few free carriers depend on how the Fermi level is smeared. Their plasma energy comes out about 0.2 eV (0.2 along a, 0.1 along b and 0.1 along c), which is too rough to count as a value, and the plasmon gets none either.", "Up to 8 eV, the mean ε₂ of the transitions between bands has a local peak of 23 at 3.9 eV. It is already over 1 at 0.3 eV, the lowest energy that is looked at, so no onset is given.", "The absorption of a small sphere of it in water has no strong, clear peak between 0.5 and 5 eV, but rises to 53 μm² per μm³ by 5 eV. The sphere's plasmon needs ε₁ near −3.5 and a small ε₂.", "The remaining notes are on the crystal's structure and ground state.", "The ground state's bands, in r²SCAN+rVV10, touch or overlap only slightly, and that functional can close a real gap."]}, "run_times": {"this_property": ["r²SCAN+rVV10 single point with independent-particle optics (8 atoms, 240 k-points, 69 empty bands): 29 min on 4 vCPUs (AMD EPYC)."]}}